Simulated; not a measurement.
{"formula": "Ba2BiInSe5", "space_group": "Cmc2_1", "property": "point defect", "of": {"defect": "N on Se's site", "site": ["Se", "4a", 0, 0.045, 0.6322]}, "method": {"name": "HSE06 supercell at one k-point, with the atoms held where r²SCAN+rVV10 left them after a search in PBEsol, and corrected for its size", "program": "VASP 6.6.1, with our DFT code for the band gap and the permittivities, and pydefect 0.10.1 for the correction", "known_error": "Only two deep acceptors' levels were checked, which were 0.06 and 0.13 eV deeper than measured; it binds localised holes less deeply than our study in r²SCAN, by up to 2 eV in the widest gaps."}, "notes": ["Charges from +1 to −1 were calculated, in a supercell of 54 atoms whose images lie 11.5 Å apart. There, at one mean-value k-point, away from Γ, VASP relaxed twelve defect structures with PBEsol, and then, with r²SCAN+rVV10, the best at each charge that the defect held. A relaxation stops, often at its first step in the second functional, once it is predicted to gain under 4 meV more in the first or 8 meV in the second, and that gain is counted. One that runs out of steps may have up to 50 meV left. The size correction (after Kumagai and Oba) uses a static permittivity of 16 to 37 by axis. Of three sites it is on the one that is lowest at a charge of −1, by 0.43 and 0.64 eV in PBEsol. Its other charges were started only there, and on another site its levels may differ. Of the five sites that Se has, only three were calculated.", "Only the nearest neighbours are listed, so longer bonds may be left out."], "caution": "The crystal's structure or ground state is in some doubt; see the notes after the results.", "structure": {"cell": {"a": 4.325, "b": 19.093, "c": 13.23}, "sites": [["Ba", "4a", 0, 0.1134, 0], ["Ba", "4a", 0, 0.129, 0.3735], ["Bi", "4a", 0, 0.2163, 0.6632], ["In", "4a", 0, 0.442, 0.2438], ["Se", "4a", 0, 0.045, 0.6322], ["Se", "4a", 0, 0.2847, 0.0177], ["Se", "4a", 0, 0.3125, 0.32], ["Se", "4a", 0, 0.3585, 0.6843], ["Se", "4a", 0, 0.4957, 0.914]], "relaxed_in": "r²SCAN+rVV10", "starting_structure": "a measured one from the Crystallography Open Database"}, "values": {"host_band_gap_eV": 1.78, "stable_charges": [0, -1], "further_charges_may_be_stable": true, "transition_levels": [{"charges": "0/-1", "above_valence_band_eV": 0.38, "below_conduction_band_eV": 1.4}]}, "ground_state": {"method": "r²SCAN+rVV10", "program": "our DFT code", "energy_above_hull_meV_per_atom": 0, "magnetic_order": "none"}, "notes_on_the_results": {"notes": ["VASP then ran HSE06 on three of the defect's structures and on the perfect cell, with the atoms held. Those are the states that were stable in r²SCAN or might become so, and the hybrid hasn't tested any other charge. The valence-band top is the perfect cell's highest level, moved by r²SCAN's step from its k-point to the true top, and the gap of 1.8 eV is HSE06's by our DFT code. These values leave out spin–orbit coupling, which narrows the ground state's gap by 0.10 eV.", "As the Fermi level rises through the gap, the defect's charge goes from 0 to −1. (0/−1) lies 0.38 eV above the valence-band top and 1.40 eV below the conduction-band bottom. No positive state was found to be stable in the gap (but no starting structure put a second hole into the first one's distortion).", "Counting from the valence-band top, the study from r²SCAN+rVV10's energies, in the same gap, has (0/−1) at 0.32 eV. That study's energy at a charge of 0 isn't plain r²SCAN's, whose self-interaction tends to spread a carrier. The trapped hole's energy is taken from its orbital, as calculated in the same structure without that carrier.", "At a charge of −1, it has 2 In at 2.14 Å and 1 Bi at 2.26 Å, where Se had 2 In at 2.63 Å, 1 Bi at 3.30 Å and 1 Ba at 3.49 Å (of which 1 Ba is now 4.45 Å away), and lies 0.9 Å off the site. At a charge of 0, with one unpaired electron and 76% of the atoms' spin on one N and one Se, it has 2 In at 2.16 Å and 1 Bi at 2.30 Å, where Se had 2 In at 2.63 Å, 1 Bi at 3.30 Å and 1 Ba at 3.49 Å (of which 1 Ba is now 4.54 Å away), and lies 0.9 Å off the site.", "With self-interaction taken out, the study in r²SCAN traps a hole 0.32 eV from the valence-band top, at a charge of 0. Methods can differ by half an eV or more on such a carrier, even on one structure.", "The remaining notes are on the crystal's structure and ground state.", "Spin–orbit coupling narrows the gap in r²SCAN+rVV10 little, if at all. In our tests on such compounds of Pb, Bi or Po, that gap was typically 20 to 30% narrower than HSE06's, which may itself be too wide."]}, "run_times": {"this_property": ["Our DFT code, r²SCAN single point, 2 runs (18 atoms): 53 s (20 k-points) and 2.5 min (80 k-points) on 4 vCPUs (Intel Xeon).", "Our DFT code, r²SCAN single point with band energies (18 atoms, 20 k-points, bands at 48 k-points): 37 s on 16 vCPUs (AMD EPYC).", "Our DFT code, r²SCAN single point with band energies, 3 runs (18 atoms): from 70 s (20 k-points, bands at 6 k-points) to 82 s (60 k-points, bands at 4 k-points) on 4 vCPUs (Intel Xeon), summing to 3.9 min.", "Our DFT code, HSE06 single point with band energies (18 atoms, 24 k-points, bands at 1 k-point): 3.5 min on 32 vCPUs (AMD EPYC).", "Our DFT code, r²SCAN DFPT Γ-point phonons, permittivity and Born charges with their ground state (18 atoms, 40 k-points, further k-points of its own for the field's response): 18 min on 4 vCPUs (Intel Xeon 6975P-C).", "pydefect, finite-size charge corrections, 15 runs: 2 to 4 s each on 4 vCPUs, summing to 45 s.", "Its runs, timed or not, include those on the perfect crystal, and the semilocal search for the defect's structures."]}}